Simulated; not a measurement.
{"film": "amorphous In–Ga–Zn oxide (In:Ga:Zn = 4:2:3)", "defect": "one added H", "method": "Plane-wave PAW DFT in VASP 6.6.1, with the potentials In_d, Ga_d_GW, Zn, O and H, at 450 eV, in a periodic amorphous cell of about 72 metal atoms, made self-consistent at the one k-point (¼, ¼, ¼). Each run begins with a rough one in PBEsol, which in a charged cell gives a BRMIX warning, as it starts from neutral atoms. Every run is a single point at a structure that r²SCAN relaxed in our DFT code, in a cell that a learned potential had quenched. A defect's structure is a minimum from a search about one site. It needn't be the lowest there, nor its charge the stable one. The cell has one defect for about 100 O, and a uniform background cancels any charge. Its O are matched to the perfect film's by the least movement, which also names any vacant site, and a distance from the defect is from the nearest of that site and its H. r²SCAN and LAK are meta-GGAs, and HSE06 is a screened hybrid. A shift is a core electron's binding energy, as XPS sees it, less its element's mean in the perfect cell. An initial-state shift has no hole, and is that of the depth of r²SCAN's 1s level, for the metals too. A shift with the hole comes from the cost in total energy of taking an electron from one atom's O 1s, In 3d, Ga 2p or Zn 2p shell and out of the cell, while the valence electrons relax, without spin, and the atoms and the other core electrons are held. That cost less the 1s level's depth is set against its mean over eight O, or two atoms of that metal, drawn at random from the perfect cell, and the difference is added to the initial-state shift. A defect's cell is aligned with the perfect one on the levels of the half of the atoms that lie furthest from the defect. The atoms described are any hydroxyl's O, the nearest metal to any H on metal and, where electrons are trapped, the nearby metal or pair of metals whose spheres gain most s electrons in r²SCAN. Beside an H, those must also match the metals that hold the electrons in our DFT code. If that leaves no O or no metal, the most changed one is added, which is that within 4 Å whose 1s level the defect moves most, up or down. In, Ga and Zn count as bonded to O within 2.65, 2.35 and 2.5 Å, and to H within 2.45, 2.2 and 2.25, and H to O within 1.3.", "film's_making": "The film is modelled by 6 cubic, periodic and stoichiometric cells of 168 atoms, with no surface and no hydrogen of their own. A learned potential cooled each from a melt, at 10 K/ps from 1,900 to 700 K, at no pressure. 2 more of this film's cells were dropped for beginning to crystallise. r²SCAN relaxed the cells to zero pressure, though a cube keeps a shear stress of about 1 GPa, and aged them: it put a vacancy (neutral, and +2) or a proton at each O, or a hydride beside each metal atom, relaxed, undid that and relaxed again, and kept any form that was over 0.04 eV lower with no O–O or metal–metal bond. A wider search can still find lower ones. A sputtered or ALD film isn't made so, and its structure may differ.", "known_errors": "An initial-state shift can have the wrong sign beside a defect: in our first 450 or so defects, r²SCAN's hole added 0.4 to 1.0 eV at a hydroxyl, and took 0.3 to 1.0 eV from a metal with trapped electrons, 0.2 ± 0.1 from a hydride's metal and 0.1 ± 0.2 from an O beside a vacancy. Beside a charged defect that was alone, with no free carriers, the shifts would be roughly 0.2 eV higher for each positive charge and lower for each negative one, which can be 100% of them, and that isn't added. The few drawn atoms leave the zero of the shifts with a hole unsure by about 0.04 eV, or 8% of a shift of 0.5 eV. In five defects' cells, a cutoff of 600 eV or four k-points moved r²SCAN's shifts by at most 0.01 eV, or 2% of their mean size. Between gases, such shifts were within about 5% of those of PySCF with all electrons, though each metal had only two or three gases. No larger cell was tried, and no second code has repeated a film.", "lab_check": "Against hydroxyls' measured O 1s shifts in eight crystalline hydroxides and oxyhydroxides, r²SCAN's were 14% (0.16 eV) off on average, mostly too small, which passes our bar of 25%. LAK's and HSE06's were 12% off. In amorphous InGaZnO₄, ZnGa₂O₄ and ZnAl₂O₄, seven separations of O 1s from a metal's line, less the same in that metal's own oxide, were 92% (0.23 eV) off in r²SCAN, which misses that bar, though the sources themselves scatter by 0.1 to 0.3 eV. The shifts of metal–metal bonds in GaSe and InSe had the right sign and were 33% too small, but are too few for a test. No shift at a vacancy or a hydride was checked.", "series": "XPS shifts: added H atoms in amorphous In–Ga–Zn oxide (In:Ga:Zn = 4:2:3)", "cell": {"name": "cell 1, site 120", "atoms_with_no_defect": "In32 Ga16 Zn24 O96", "side_Å": 12.83, "film's_density_g/cm³": 6.04}, "charge": "+1", "hydrogen_is": "a hydroxyl", "atoms_within_4_Å_of_the_defect_or_described_below,_by_their_numbers_in_this_cell,_xyz_in_Å": "H 168: 0.00 0.00 0.00; O 79: -0.77 -0.04 0.62; O 119: 1.07 -0.30 -1.39; Zn 57: -1.03 -2.00 0.66; Zn 64: -1.93 1.48 -0.12; Zn 48: -0.80 0.85 2.49; O 82: -2.15 -0.38 -1.87; O 120: -0.34 -2.70 -0.98; In 26: -0.34 -1.31 -2.56; Zn 53: 2.26 1.21 1.37; In 14: 0.99 1.58 -2.23; O 118: -1.06 2.15 -1.66; O 145: 2.60 -0.80 1.21; In 0: 2.70 -1.48 -0.77; O 109: 2.51 2.04 -0.47; O 114: -1.50 2.50 1.57; O 156: 0.93 1.72 2.73; O 108: -0.08 -2.99 1.97; O 91: -1.34 -0.80 3.34; O 164: -3.00 -2.17 0.64; O 154: -0.20 0.56 -3.82; Ga 45: -3.40 -1.50 -1.13", "about_this_form": ["A wider search in r²SCAN has since found a lower form at this site and charge."], "atoms": [{"line": "O 1s of atom 79", "is": "a hydroxyl's O", "neighbours_(and_how_many_O_each_metal_has)": "Zn at 1.98 Å (4 O), Zn at 2.05 Å (4 O), Zn at 2.06 Å (4 O); H at 0.989 Å", "from_the_defect_Å": 0.99, "in_the_perfect_film": "Zn at 1.90 Å (4 O), Zn at 1.92 Å (4 O), Zn at 2.00 Å (4 O), Zn at 2.01 Å (5 O)", "moved_from_there_Å": 0.7, "initial-state_shift_in_r²SCAN_eV": 0.65, "of_which_the_change_from_the_perfect_film_eV": 1.03, "shift_with_the_hole_eV": {"r²SCAN": 1.4, "LAK": 1.51, "HSE06": 1.41}}, {"line": "Zn 2p of atom 64", "is": "the most changed metal within 4 Å", "neighbours": "O at 1.90, 2.00, 2.02 and 2.05 Å; nearest metal Zn at 2.91 Å", "from_the_defect_Å": 2.43, "in_the_perfect_film": "O at 1.90, 1.92, 2.02 and 2.05 Å; nearest metal Zn at 2.91 Å", "moved_from_there_Å": 0.04, "initial-state_shift_in_r²SCAN_eV": -0.13, "of_which_the_change_from_the_perfect_film_eV": 0.4, "shift_with_the_hole_eV": {"r²SCAN": 0.08, "LAK": 0.11, "HSE06": 0.08}}], "other_atoms_within_4_Å": {"columns": "the atom (and its neighbours), its distance from the defect in Å, its initial-state shift in r²SCAN, and the change in that from the perfect film, in eV", "rows": ["O 119 (In3) 1.78 0.05 0.23", "Zn 57 (4 O) 2.34 -0.16 -0.12", "Zn 48 (4 O, was 5 O) 2.75 0.19 0.33", "O 82 (In2Ga) 2.87 -0.11 0.10", "O 120 (InGaZn) 2.89 -0.12 -0.17", "In 26 (5 O) 2.90 -0.25 -0.01", "Zn 53 (4 O) 2.90 0.28 -0.06", "In 14 (6 O) 2.91 0.06 0.08", "O 118 (In2Zn2) 2.92 -0.41 -0.08", "O 145 (In3Zn) 2.97 0.20 -0.09", "In 0 (5 O) 3.17 0.04 0.06", "O 109 (In2Zn2) 3.27 0.33 0.01", "O 114 (In2Zn2) 3.31 -0.35 0.33", "O 156 (InZn3) 3.36 0.17 0.01", "O 108 (InGa2Zn) 3.58 0.11 0.04", "O 91 (GaZn2, was InGaZn2) 3.68 0.34 0.43", "O 164 (GaZn3) 3.76 0.56 0.31", "O 154 (In3Zn) 3.87 0.05 0.11", "Ga 45 (4 O) 3.88 -0.18 0.16"]}, "initial-state_shifts_in_r²SCAN_of_the_cell's_95_O_other_than_a_hydroxyl's": {"mean_change_from_the_perfect_film_of_the_12_within_4_Å_eV": 0.1, "greatest_eV": {"here": 0.8, "at_the_same_sites_in_the_perfect_film": 0.69}, "number_over_+0.8_eV": {"here": 1, "at_the_same_sites_in_the_perfect_film": 0}}, "rough_addition_to_the_shifts_beside_the_defect_if_it_were_alone,_with_no_background_or_free_carriers,_as_a_point_charge_in_the_film's_calculated_static_permittivity_eV": 0.2, "mean_seconds_for_one_hole_on_16_vCPUs,_with_the_last_two_starting_from_r²SCAN's_orbitals": {"the start in PBEsol": 282, "r²SCAN": 514, "LAK": 574, "HSE06": 2821}, "run_times": ["r²SCAN ground state, with core levels and field gradients, in VASP, 2 runs (168 to 169 atoms): 425 to 623 s each on 16 vCPUs (AMD EPYC, Intel Xeon).", "single points with a core hole in r²SCAN, then LAK, then HSE06, in VASP, 2 runs (169 atoms): 2,801 to 5,585 s each on 16 vCPUs (AMD EPYC, Intel Xeon).", "LAK ground state, with core levels and field gradients, in VASP (169 atoms): 905 s on 16 vCPUs (AMD EPYC).", "HSE06 ground state, with core levels and field gradients, in VASP (169 atoms): 3,083 s on 16 vCPUs (Intel Xeon)."]}